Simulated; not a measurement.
{"formula": "KPO2F2", "space_group": "Pnma", "property": "Bader charges", "method": {"name": "r²SCAN, with Bader's analysis of the density", "program": "our DFT code", "known_error": "In our tests on over 100 crystals, our DFT code's and VASP's mean charges of an element differed by 0.01 e in the median, and by about 0.3 e at most, in perchlorates, where our DFT code's match a calculation with all the electrons."}, "notes": ["A Bader charge is not an oxidation state: in a salt it's usually smaller, and in an alloy it also counts how the atoms share the space.", "Our own script averages the atoms' charges, and gives any maximum of the density on a bond between two like atoms of a non-metal or metalloid to those atoms.", "The remaining notes are on the crystal's structure and ground state.", "The gap in r²SCAN is typically 20 to 30% too narrow, by our tests."], "values": {"mean_charges_e": {"K": 0.91, "P": 3.87, "O": -1.55, "F": -0.85}, "mean_basin_volumes_Å3": {"K": 20.1, "P": 2.9, "O": 18.9, "F": 15.8}}, "structure": {"cell": {"a": 7.803, "b": 6.218, "c": 7.624}, "sites": [["K", "4c", 0.145, 0.25, 0.1396], ["P", "4c", 0.1012, 0.25, 0.6902], ["O", "8d", 0.1039, 0.0419, 0.7834], ["F", "4c", 0.2492, 0.25, 0.5501], ["F", "4c", 0.4479, 0.25, 0.9442]], "relaxed_in": "r²SCAN", "starting_structure": "a measured one from the Crystallography Open Database"}, "ground_state": {"method": "r²SCAN", "program": "our DFT code", "energy_above_hull_meV_per_atom": 4, "magnetic_order": "none"}, "run_times": {"this_property": ["Our DFT code, r²SCAN single point with Bader charges (24 atoms, 120 k-points): 11 s on 16 vCPUs (AMD EPYC)."]}}